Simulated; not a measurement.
{"formula": "Ga2GeTe", "space_group": "I-42d", "property": "point defect", "of": {"defect": "Si on Ga's site"}, "method": {"name": "r²SCAN+rVV10 supercell at one k-point, searched from several starting structures in PBEsol, corrected for its size, and set against HSE06's band edges", "program": "VASP 6.6.1, with our DFT code for the band edges and the permittivity, and pydefect 0.10.1 for the correction", "known_error": "Twenty donors' levels were 0.15 eV from measured ones on average, but the seven deeper than 0.1 eV were 0.4 off and the worst 1.4; formation energies were 0.5 eV off for Schottky and Frenkel pairs, nearly all in halides, and a like calculation of neutral oxygen vacancies was 0.8 eV off."}, "notes": ["Charges from +1 to −1 were calculated, in a supercell of 48 atoms whose images lie 11.1 Å apart. There, at one mean-value k-point, away from Γ, VASP relaxed ten defect structures with PBEsol, and then, with r²SCAN+rVV10, the best at each charge that the defect held. A relaxation stops, often at its first step in the second functional, once it is predicted to gain under 4 meV more in the first or 8 meV in the second, and that gain is counted. One that runs out of steps may have up to 50 meV left. The size correction (after Kumagai and Oba) uses a static permittivity of 15.7 to 16.3 by axis.", "The remaining notes are on the crystal's structure and ground state.", "Without spin–orbit coupling, a narrow gap in r²SCAN+rVV10 of a compound of Sb, Te, Hg or Tl can be too wide as well as too narrow.", "With spin–orbit coupling a gap in r²SCAN+rVV10 is usually too narrow, so it needn't be nearer the real one than the gap without."], "caution": "Some of these results are doubtful; see the notes after them.", "structure": {"cell": {"a": 5.934, "c": 11.879}, "sites": [["Ga", "8d", 0.2056, 0.25, 0.125], ["Ge", "4a", 0, 0, 0], ["Te", "4b", 0, 0, 0.5]], "relaxed_in": "r²SCAN+rVV10", "starting_structure": "a calculated one from the Alexandria database"}, "values": {"host_band_gap_eV": 1.13, "stable_charges": [1, -1], "transition_levels": [{"charges": "+1/-1", "above_valence_band_eV": 1.03, "below_conduction_band_eV": 0.1}], "formation_energy_with_fermi_level_at_valence_band_top_eV": {"+1": 0.6, "-1": 2.65}, "formation_energy_with_fermi_level_in_mid_gap_eV": 1.17, "growth_for_these_energies": {"favours_the_defect": "most", "chemical_potentials_from_elements_at_0_K_eV": {"Si": 0.0, "Ga": -0.06}, "in_equilibrium_with": ["elemental Si", "solid GaGeTe from the Materials Project"]}}, "ground_state": {"method": "r²SCAN+rVV10", "program": "our DFT code", "energy_above_hull_meV_per_atom": 0, "magnetic_order": "none"}, "notes_on_the_results": {"notes": ["Aligned by the mean electrostatic potential, HSE06's valence-band top lies 0.13 eV below r²SCAN+rVV10's, and its conduction-band bottom 0.23 eV above r²SCAN+rVV10's, whose gap is 0.77 eV with the supercell's settings. These values leave out spin–orbit coupling, which narrows the ground state's gap by 0.17 eV. Unless it is said below, a deep level stays put while those edges move, so its depth changes by that edge's shift.", "The level (+1/−1) takes more than one electron at once (negative U), and there the charge 0 lies 0.10 eV higher by a hydrogen-like estimate.", "At a charge of +1, it has 2 Ge at 2.41 Å and 2 Te at 2.63 Å, where Ga had 2 Ge at 2.43 Å and 2 Te at 2.73 Å. At a charge of −1, it has 2 Ge at 2.40 Å, 1 Te at 2.66 Å and 1 Ga at 2.74 Å, where Ga had 2 Ge at 2.43 Å and 2 Te at 2.73 Å (of which 1 Te is now 3.88 Å away), and lies 1.3 Å off the site.", "The level (+1/−1) lies so near the conduction-band bottom that the charge −1 may not be stable. Only the nearest neighbours are listed, so longer bonds may be left out."]}, "run_times": {"this_property": ["Our DFT code, r²SCAN single point, 2 runs (8 atoms): 12 s (75 k-points) and 16 s (200 k-points) on 4 vCPUs (Intel Xeon).", "Our DFT code, r²SCAN single point with band energies, 3 runs (8 atoms): from 6 s (5×5×5 k-mesh, bands at 4 k-points) to 23 s (147 k-points, bands at 3 k-points) on 4 vCPUs, summing to 51 s.", "Our DFT code, HSE06 single point with band energies (8 atoms, 75 k-points, bands at 3 k-points): 58 s on 16 vCPUs (AMD EPYC).", "Our DFT code, r²SCAN DFPT Γ-point phonons, permittivity and Born charges with their ground state (8 atoms, 200 k-points, further k-points of its own for the field's response): 3.3 min on 4 vCPUs (AMD EPYC 9R45).", "pydefect, finite-size charge corrections, 9 runs: 2 to 3 s each on 4 vCPUs (AMD EPYC), summing to 20 s.", "Its runs, timed or not, include those on the perfect crystal, and any on an element, but not those behind its hull of competing phases."]}}